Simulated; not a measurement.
{"reaction": "SnH3(NH2) → SnH2 + NH3", "what": "Reductive elimination of H–NH2 from amidotrihydridotin, in the gas", "ligands": {"NH2": "amido"}, "about": "Each species is calculated as one uncharged molecule in vacuum, in its lowest form found, whatever its form in a real solid, liquid or vapour. Molecules are chosen to fill series, and some have never been made.", "series": ["Reductive elimination of H–NH2 from MH3(NH2), in the gas", "Reductive elimination of H–X from SnH3X, in the gas"], "method": {"program": "The DFT code, in Gaussian basis sets, with all electrons and scalar relativity (X2C).", "structures": "Shapes, conformers and spins were searched with the learned potential OrbMol-v2. The lowest few of each spin were then relaxed in PBE0-D3(BJ), which also gave the harmonic vibrations. That used x2c-TZVPPall on C and H, and the energies' basis on other atoms.", "energies": "Single points on those structures, each with a search for lower electronic states, in x2c-TZVPPall (quadruple zeta from K on) with added diffuse functions, and with no counterpoise correction. Open shells are unrestricted, and so is a singlet where that lowers it. Each species has the spin that is lowest in ωB97M-V, which is the main method. ωB97M(2) is a double hybrid.", "CCSD(T)": "On restricted Hartree–Fock orbitals, in x2c-TZVPPall, plus MP2's change on going to x2c-QZVPPall with added diffuse functions. Hf to Hg instead have cc-pwCVTZ-PP and cc-pwCVQZ-PP, with core potentials. The valence is correlated, with any shells just under it, and the rest is frozen. It isn't extrapolated to a complete basis.", "thermal_terms": "An ideal gas at 1 bar, of rigid rotors with PBE0-D3(BJ)'s unscaled harmonic vibrations. The entropy of modes under about 100 cm⁻¹ is damped by Grimme's formula. Only one conformer counts, so entropies and free energies of floppy molecules are rough. All the methods share these terms, and the spin–orbit shift.", "charges_and_bond_orders": "Intrinsic charges and spin populations come from the DFT code's own form of intrinsic atomic orbitals, and bond orders are Wiberg–Mayer indices in similar orbitals.", "spin_orbit_coupling": "Its shift is that of self-consistent two-component PBE0, in a triple-zeta basis with spin–orbit core potentials on heavy atoms. A light degenerate radical has its first-order lowering instead, and a free F, Cl or Br atom has its hydride's shift plus that lowering (an atom's from the DFT code's built-in PBE atom)."}, "check_against_measurements": "This reaction counts as unchecked, as the check had too few cases like it. On 16 measured enthalpies of reductive elimination (of H2, CH4, SiH4 or a halogen, mostly from groups 13 and 14), ωB97M-V is off by a mean of 11 kJ/mol (3.7%), and passes the marks that were set beforehand.", "check_of_the_search": "Of 139 random reactions that were searched again, with 2.5 times the effort and other random starts, 0 of 263 species and 2 of 32 saddles came out over 4 kJ/mol lower. The largest fall in a barrier was 41 kJ/mol (13%). The reaction enthalpies moved by a mean of 0.1 kJ/mol (0.04%). That leaves out 1 whose repeat hadn't ended.", "products_less_reactants": {"enthalpy_at_298_K_kJ_per_mol": {"ωB97M-V": 65.6, "PBE0-D3(BJ)": 68.1, "r²SCAN-D4": 74.5, "ωB97M(2)": 69.9, "CCSD(T)": 62.6}, "agreement": "The 5 values agree on its sign. They span 12 kJ/mol, or 18% of ωB97M-V's.", "its_parts_kJ_per_mol": {"ωB97M-V electronic energy": 64.2, "spin–orbit shift": -1.2, "PBE0-D3(BJ) zero-point energy": -2.6, "heating to 298 K": 5.2}, "PBE0-D3(BJ)_entropy_at_298_K_J_per_mol_K": 132, "ωB97M-V_Gibbs_energy_at_1_bar_kJ_per_mol": {"298 K": 26, "500 K": 0, "700 K": -26}, "D3(BJ)_dispersion's_part_of_PBE0's_value_kJ_per_mol": 4.6}, "barrier": {"path": "One step, in the reactant's spin, in which a hydrogen moves from the centre to the ligand, which leaves. No other mechanism was searched, and one may be faster.", "search": "It's the lowest found in 16 tries with the learned potential OrbMol-v2, refined in PBE0-D3(BJ). It was followed downhill to both sides in PBE0-D3(BJ) too.", "check_against_measurements": "This reaction counts as unchecked, as the check had too few cases like it. A check on 9 measured activation energies (of β-hydride elimination from alkyls of B, Al and Ga, and of the decay of SiH4, Si2H6 and GeH4) missed its marks, as only 5 gave a saddle in PBE0. With ωB97M-V added for such saddles, 9 of the same cases give one, and ωB97M-V is off by a mean of 10 kJ/mol (6.3%), and most on Si2H6, whose saddle lies under its products. Its changes between like molecules are 83% off, and too few are clear for a verdict.", "from_the_separate_reactants_to_the_saddle_without_tunnelling": {"enthalpy_at_298_K_kJ_per_mol": {"ωB97M-V": 209.1, "PBE0-D3(BJ)": 193.7, "r²SCAN-D4": 185.2, "ωB97M(2)": 211.4, "CCSD(T)": 204.4}, "agreement": "The 5 values agree on its sign. They span 26 kJ/mol, or 13% of ωB97M-V's.", "its_parts_kJ_per_mol": {"ωB97M-V electronic energy": 217.3, "spin–orbit shift": -0.2, "PBE0-D3(BJ) zero-point energy": -8.5, "heating to 298 K": 0.4}, "PBE0-D3(BJ)_entropy_at_298_K_J_per_mol_K": 4, "ωB97M-V_Gibbs_energy_at_1_bar_kJ_per_mol": {"298 K": 208, "500 K": 208, "700 K": 208}, "D3(BJ)_dispersion's_part_of_PBE0's_value_kJ_per_mol": -0.1}, "saddle_in_PBE0-D3(BJ)": {"imaginary_wavenumber_cm⁻¹": 1429, "breaking": [{"bond": "Sn–H", "length_Å": 1.775, "order": 0.72}, {"bond": "Sn–N", "length_Å": 2.178, "order": 0.81}], "forming": [{"bond": "N–H", "length_Å": 1.589, "order": 0.25}], "moving_hydrogen's_intrinsic_charge_e": 0.11, "centre's_intrinsic_charge_e": 0.52, "atoms_Å": "Sn 0.000 0.000 0.000; H -0.442 -1.503 -0.723; H 1.545 0.869 -0.098; H -1.075 0.198 1.333; N 1.956 -0.284 0.915; H 2.122 -0.150 1.903; H 2.586 -0.978 0.537"}}, "rates": {"method": "Transition-state theory for this one path, with no tunnelling or recrossing. It's capped where the step or its reverse would outrun the collisions of hard spheres 5 Å across. It's the forward rate alone, in the high-pressure limit, so a small molecule at a reactor's pressure can be far slower, and a surface far faster. The rates aren't checked against measurements, and an error of 10 kJ/mol changes one 8-fold at 300 °C. The methods share their entropies, whose error can be tenfold too, and isn't in the spread.", "200 °C": {"log10_of_the_rate_per_s": {"ωB97M-V": -9.9, "PBE0-D3(BJ)": -8.3, "r²SCAN-D4": -7.3, "ωB97M(2)": -10.2, "CCSD(T)": -9.4}, "spread_across_methods_in_powers_of_ten": 2.9, "in_ωB97M-V": {"set_by": "the saddle", "ΔH_kJ_per_mol": 209, "log10_of_the_prefactor_of_exp(−ΔH/RT)_per_s": 13.1}}, "300 °C": {"log10_of_the_rate_per_s": {"ωB97M-V": -5.9, "PBE0-D3(BJ)": -4.5, "r²SCAN-D4": -3.7, "ωB97M(2)": -6.1, "CCSD(T)": -5.4}, "spread_across_methods_in_powers_of_ten": 2.4, "in_ωB97M-V": {"set_by": "the saddle", "ΔH_kJ_per_mol": 208, "log10_of_the_prefactor_of_exp(−ΔH/RT)_per_s": 13.1}}, "400 °C": {"log10_of_the_rate_per_s": {"ωB97M-V": -3.0, "PBE0-D3(BJ)": -1.8, "r²SCAN-D4": -1.2, "ωB97M(2)": -3.2, "CCSD(T)": -2.6}, "spread_across_methods_in_powers_of_ten": 2.0, "in_ωB97M-V": {"set_by": "the saddle", "ΔH_kJ_per_mol": 208, "log10_of_the_prefactor_of_exp(−ΔH/RT)_per_s": 13.1}}}, "species": [{"species": "SnH3(NH2)", "name": "amidotrihydridotin", "formula": "H5NSn", "spin": "singlet", "starts_relaxed": {"by the learned potential": 24, "by DFT, until clearly higher": 3}, "in_PBE0-D3(BJ)": {"bonds_to_the_centre": [{"ligand": "H", "count": 2, "distances_Å": {"Sn–H": 1.706}, "bond_order": 0.94, "relaxed_force_constant_N_per_m": 222, "ligand's_intrinsic_charge_e": -0.15}, {"ligand": "H", "count": 1, "distances_Å": {"Sn–H": 1.718}, "bond_order": 0.9, "relaxed_force_constant_N_per_m": 211, "ligand's_intrinsic_charge_e": -0.17}, {"ligand": "NH2", "count": 1, "distances_Å": {"Sn–N": 2.036}, "bond_order": 0.87, "relaxed_force_constant_N_per_m": 259, "ligand's_intrinsic_charge_e": -0.38}], "angles_degrees": {"H–Sn–H": [110, 112], "H–Sn–N": [106, 113]}, "centre's_charge_e": {"intrinsic": 0.85, "Bader": 1.59}, "dipole_moment_D": 1.04, "highest_filled_level_eV": -7.26, "orbital_gap_eV": 6.73, "zero_point_energy_kJ_per_mol": 118.6, "entropy_at_298_K_J_per_mol_K": 290, "strongest_harmonic_infrared_bands_[cm⁻¹,km/mol]": [[558, 136], [637, 97], [717, 173], [1901, 192], [1955, 266]], "atoms_Å": "Sn 0.000 0.000 0.000; H -0.495 -1.134 -1.175; H 0.281 1.543 -0.672; H -1.182 0.109 1.242; N 1.809 -0.650 0.669; H 2.214 -0.038 1.366; H 1.769 -1.575 1.078"}}, {"species": "SnH2", "name": "tin dihydride", "formula": "H2Sn", "spin": "singlet", "spins_tried": ["singlet", "triplet"], "starts_relaxed": {"by the learned potential": 18, "by DFT, until clearly higher": 6}, "in_PBE0-D3(BJ)": {"bonds_to_the_centre": [{"ligand": "H", "count": 2, "distances_Å": {"Sn–H": 1.774}, "bond_order": 0.97, "relaxed_force_constant_N_per_m": 176, "ligand's_intrinsic_charge_e": -0.16}], "angles_degrees": {"H–Sn–H": [91]}, "centre's_charge_e": {"intrinsic": 0.32, "Bader": 0.84}, "dipole_moment_D": 0.67, "highest_filled_level_eV": -6.62, "orbital_gap_eV": 3.63, "zero_point_energy_kJ_per_mol": 25.4, "entropy_at_298_K_J_per_mol_K": 230, "strongest_harmonic_infrared_bands_[cm⁻¹,km/mol]": [[786, 76], [1730, 846]], "atoms_Å": "Sn 0.000 0.000 0.000; H 1.169 0.105 -1.330; H 1.075 -1.102 0.882"}}, {"species": "NH3", "name": "ammonia", "formula": "H3N", "smiles": "N", "spin": "singlet"}], "run_times": ["search over shapes, conformers and spins, with the learned potential OrbMol-v2, 3 runs (3 to 7 atoms): 11 to 27 s each on 4 vCPUs (AMD EPYC).", "PBE0-D3(BJ) relaxations and vibrations, in the DFT code, 3 runs (3 to 7 atoms): 7 to 176 s each on 4 vCPUs (AMD EPYC).", "single points in four functionals, with PBE0's charges and bond orders, in the DFT code, 4 runs (3 to 7 atoms): 15 to 58 s each on 4 vCPUs (AMD EPYC).", "PBE0 single points without and with spin–orbit coupling, in the DFT code, 4 runs (3 to 7 atoms): 3 to 6 s each on 4 vCPUs (AMD EPYC).", "CCSD(T) in a triple-zeta basis, and MP2 in a quadruple-zeta one, in the DFT code, 2 runs (7 atoms): 14 to 16 s each on 8 vCPUs (AMD EPYC).", "CCSD(T) in a triple-zeta basis, and MP2 in a quadruple-zeta one, in the DFT code, 2 runs (3 to 4 atoms): 3 to 6 s each on 4 vCPUs (AMD EPYC).", "search for the saddle point, with the learned potential OrbMol-v2 (7 atoms): 98 s on 4 vCPUs (AMD EPYC).", "PBE0-D3(BJ) saddle search and vibrations, in the DFT code (7 atoms): 189 s on 4 vCPUs (AMD EPYC)."]}